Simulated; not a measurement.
{"property": "binding of a point defect to a dislocation", "host": "Ge", "host_structure": "diamond-cubic", "dislocation": "90° Shockley partial", "burgers_vector": "1/6⟨112⟩, 2.32 Å long", "line": "⟨110⟩", "glide_plane": "{111}", "form": "glide set, with the single-period reconstruction, which in r²SCAN lies 0.05 eV/Å above the lowest form found", "defect": "Pt in place of Ge", "series": ["Substitutes for Ge, and its vacancy, at the 90° Shockley partial (single period) in Ge, by defect", "Pt in place of Ge at the dislocations of Ge, by dislocation", "Substitutional Pt at the 90° Shockley partial (single period) in diamond-cubic elements, by host"], "definition": "The defect's energy in the perfect crystal less that at its best place found at the core, each over the same cell without it, so that a positive value means attraction. The defect is defined by the atoms added and removed, and may take any shape. The main value has the Fermi level at the middle of each method's own gap, and on each side the charge that HSE06 makes stable there, among those found. The cores' own bands keep their filling.", "cell": "A periodic cell of 576 atoms, 16.1 Å long along the line, has two straight dislocations of opposite sign, joined by a ribbon of intrinsic stacking fault. Each lies 20 Å from the nearest other, and the cell was strained to cancel its mean stress, except along the line. One dislocation takes the defect.", "method": "Plane-wave PAW DFT in our DFT code, at 0 K, with no vibrations or spin–orbit coupling. Every run has a cutoff of 330 eV (the middle of its fade, and below the program's default for many elements), with our DFT code's larger frozen core for Ge, and Gaussian smearing of 0.01 eV. r²SCAN relaxed the structures, at its own lattice. The values in HSE06 and a dielectric-dependent r²SCAN hybrid (5.6% exact exchange, which is 1/ε∞ in r²SCAN) are single points on those. Each supercell's energy follows our DFT code's search for lower electronic states, magnetic ones included. The reference is a perfect supercell of 576 atoms with the same length along the line. Forces are under 0.02 eV/Å, at the k-point (¼, ¼, ¼). Charged cells have Kumagai and Oba's correction, with r²SCAN's static permittivity (a mean of 17.7), and the two cells are aligned by the potential at the atoms farthest from the cores. A charge counts only where our own test finds its carriers bound to the defect, and not spread through the cell or along a core. A carrier that only a hybrid's own relaxation would trap is missed.", "search": "At the core the learned potential PET-MAD made 66 relaxations, from unlike sites and from random leaps. At each charge of the main search another learned potential relaxed 46 starts. DFT relaxed 16 structures: the lowest of those and some sites picked for their strain or bonding, and at other charges its own lowest and some with a bond opened. The perfect crystal was searched likewise, with 5 in DFT.", "known_errors": "This kind of calculation missed its small check against measurements. In Si, r²SCAN binds neutral O 44% and neutral B 90% more strongly than measured, and neutral Au 53% more weakly, though measurements average over sites. A weaker check of sites, mostly against images of nitride alloys, passed with 9 of 10: in eight cases in GaN, AlN and diamond (four from one experiment) r²SCAN puts the solute on the observed side of the core, as its size alone would, and in GaN it picks the dislocation that gathers more Al, but not the one that gathers more Mg. Binding energies in other hosts, and the charge levels, are unchecked. In 15 repeats, a cell with 1.8 times the atoms changed r²SCAN's binding by 0.025 eV (3%) on average, and by up to 0.08 eV (20%) for a charged dopant in GaAs. In 5, a longer line changed it by 0.016 eV (1%) on average. In 29 random cases, two searches from different seeds, one twice as wide and neither with exchanges of atoms, gave main values within 0.05 eV in 25. For a vacancy and an interstitial in SiC they differed by 0.6 and 0.7 eV (19 and 66%). In 6 cases the energy at some charge differed by over 0.1 eV, so the other charges and the levels are less sure. On 67 bindings in 14 semiconductors, r²SCAN in VASP differed by 0.024 eV (2%) on average, and at most by 0.18 eV (43%), for Cu in InP. That leaves out five in which VASP ended in another spin state, and those in which it gave no value. In 58 tests of r²SCAN, PBEsol and RPBE on small cells, these settings gave forces within 0.5% of those at 600 eV with the default cores.", "doubts": ["Some of these results are doubtful; see the notes after them."], "charge": {"at_the_core": 0, "in_the_perfect_crystal": 0}, "binding_energy_eV": {"r²SCAN": 1.21, "HSE06": 1.38, "dielectric-dependent r²SCAN hybrid": 1.27}, "agreement": "All find attraction. They span 0.17 eV, or 13% of their mean size.", "by_charge": {"+2": {"r²SCAN at the core": "leaves holes in a band", "r²SCAN in the perfect crystal": "4 Ge at 2.41 Å, 0.0 μB"}, "+1": {"r²SCAN at the core": "not calculated", "r²SCAN in the perfect crystal": "4 Ge at 2.41 Å, 1.0 μB"}, "0": {"r²SCAN at the core": "4 Ge at 2.39–2.49 Å, 0.0 μB", "r²SCAN in the perfect crystal": "4 Ge at 2.40 Å, 0.0 μB", "binding_eV": {"r²SCAN": 1.21, "HSE06": 1.38}}, "−1": {"r²SCAN at the core": "4 Ge at 2.38–2.46 Å, 1.0 μB", "r²SCAN in the perfect crystal": "4 Ge at 2.38–2.40 Å, 1.0 μB", "binding_eV": {"r²SCAN": 1.27, "HSE06": 1.41}}, "−2": {"r²SCAN at the core": "4 Ge at 2.35–2.40 Å, 0.0 μB, but not stable while the clean core is neutral, so the core itself may hold these carriers", "r²SCAN in the perfect crystal": "4 Ge at 2.37 Å, 0.0 μB, and metastable, as freeing carriers to a band gains 0.16 eV"}}, "charge_levels": {"about": "Transitions between the charges that count, in eV above the perfect crystal's valence edge, so with no shallow, hydrogen-like ones. HSE06 has only the charges that r²SCAN makes stable in or near its gap, at the core or in the crystal. The core's are given only within the window in which the clean core stays neutral, as judged by the clean array's bands and by opening a bond to trap two carriers.", "r²SCAN": {"crystal's_gap": 0.34, "in_the_perfect_crystal": {"+1/0": 0.05, "0/−1": 0.33}, "window": [0.02, 0.25], "at_the_core": "none found", "binding_eV_with_the_Fermi_level_at_the_window's_ends": [1.18, 1.21]}, "HSE06": {"crystal's_gap": 0.77, "in_the_perfect_crystal": {"+1/0": 0.08, "0/−1": 0.47, "−1/−2": 0.67}, "window": [0.04, 0.61], "at_the_core": {"0/−1": 0.43}, "binding_eV_with_the_Fermi_level_at_the_window's_ends": [1.33, 1.41]}}, "by_place": {"about": "r²SCAN's binding at each unlike place that it relaxed, with the charge 0 there and in the perfect crystal.", "columns": ["x from the core's middle (Å)", "y", "the clean site's volume (% over the crystal's)", "nearest atoms", "binding (eV)"], "rows": [[-0.8, -0.6, 0.8, "4 Ge at 2.39–2.49 Å", 1.21], [1.2, -0.6, -0.6, "4 Ge at 2.38–2.49 Å", 1.21], [-2.0, 0.1, 1.7, "4 Ge at 2.39–2.46 Å", 0.82], [1.1, 0.4, 1.3, "4 Ge at 2.38–2.43 Å", 0.72], [0.7, 3.4, 7.0, "4 Ge at 2.41–2.45 Å", 0.27], [-0.5, -3.9, -6.1, "4 Ge at 2.38–2.39 Å", 0.22], [10.0, 9.3, 0.1, "4 Ge at 2.39–2.41 Å", 0.1, "between the dislocations"]]}, "structures_in_r²SCAN": {"about": "Of the main states. Atoms are given in Å from the guest, with z along the line, and at the core y normal to {111}. The crystal's nearest neighbours are 2.46 Å apart. A Löwdin charge depends on its basis, and suits only a comparison of the two places.", "clean_core": {"period_ang": 4.02, "in_8.03_ang_of_line": {"rings_of_3_4_5_or_7_atoms": {"5": 2, "7": 6}, "atoms_without_their_four_usual_neighbours": {}}, "shortest_and_longest_bonds_ang": {"Ge–Ge": [2.4, 2.56]}, "least_and_greatest_bond_angle_deg": [96, 134]}, "at_the_core": {"ang_from_the_core's_middle": 1.0, "side": "the extra half-plane's (compressed)", "clean_site's_Voronoi_volume_percent_over_the_crystal's": 0.8, "clean_site's_neighbours": {"Ge": 4}, "electron's_potential_energy_at_the_clean_site_over_the_far_atoms'_eV": 0.04, "nearest_atoms": "4 Ge at 2.39–2.49 Å", "ang_off_its_site": 0.28, "host_atoms_that_moved_over_0.3_bonds": 0, "Lowdin_charge_e": 0.38, "moment_added_to_the_cell_muB": 0.0, "atoms": ["Pt 0.00 0.00 0.00", "Ge -1.04 0.74 -2.02", "Ge -1.34 0.65 1.94", "Ge -0.59 -2.36 0.30", "Ge 2.12 -0.16 -1.29", "Ge 3.10 0.78 0.76", "Ge 2.12 -0.15 2.91", "Ge -0.81 3.24 -1.69", "Ge 0.42 -3.35 -1.70", "Ge -0.24 -0.17 3.92", "Ge -3.52 0.04 -1.83", "Ge -0.89 3.15 2.28", "Ge 2.67 -2.53 -1.55", "Ge 0.42 -3.40 2.29", "Ge -0.15 -0.17 -4.18", "Ge -2.88 -3.20 0.30", "Ge -3.72 0.05 2.20", "Ge 2.83 3.25 0.49"]}, "in_the_perfect_crystal": {"nearest_atoms": "4 Ge at 2.40 Å", "ang_off_its_site": 0.02, "host_atoms_that_moved_over_0.3_bonds": 0, "Lowdin_charge_e": 0.4, "moment_added_to_the_cell_muB": 0.0, "relaxation_volume_from_the_cell's_pressure_ang3": -1.4, "atoms": ["Pt 0.00 0.00 0.00", "Ge 1.18 -0.63 1.99", "Ge -2.24 -0.85 -0.19", "Ge 0.99 -0.85 -2.01", "Ge 0.08 2.40 0.13", "Ge -3.37 0.00 1.89", "Ge 1.14 -3.14 1.94", "Ge 3.36 0.00 -1.97", "Ge -1.11 3.20 -1.93", "Ge 0.03 0.04 4.04", "Ge -2.33 -3.30 -0.06", "Ge 1.14 -3.30 -2.06", "Ge -1.14 3.32 2.04", "Ge 2.35 3.32 0.03", "Ge -0.02 -0.01 -4.07", "Ge 3.53 0.04 2.04", "Ge -3.51 -0.01 -2.09"]}}, "notes_on_the_results": {"doubts": ["With the guest replaced by Ge again, the dislocation relaxed up to 0.39 eV below the clean cell in r²SCAN. In every method such a fall is taken off the binding of each state whose core has changed in that way, which the main one's hasn't. A state that is only about halfway there is unsure by the whole fall, and a level includes any difference between its two charges' falls.", "Our DFT code warned of gap_may_close in HSE06 and the dielectric-dependent r²SCAN hybrid."]}, "run_times": ["r²SCAN relaxation of the host alone in the dipole's cell, with a search for lower electronic states, in our DFT code (576 atoms): 386 s on 32 vCPUs (AMD EPYC).", "a search of a defect's sites and shapes, with the learned potential PET-MAD, 2 runs (576 atoms): 162 to 421 s each on 16 vCPUs (AMD EPYC, Intel Xeon).", "r²SCAN relaxation of the defect in the dipole's cell, with a search for lower electronic states, in our DFT code, 16 runs (576 atoms): 38 to 181 s each on one H100.", "relaxations with a learned potential, and not DFT, 9 runs (576 atoms): 4 to 16 s each on one shared H100.", "r²SCAN relaxation of the host after the guest has left, in the dipole's cell, with a search for lower electronic states, in our DFT code, 3 runs (576 atoms): 27 to 32 s each on one H100.", "HSE06 single point of the defect in the dipole's cell, with a search for lower electronic states, in our DFT code, 3 runs (576 atoms): 58 to 67 s each on one H100.", "HSE06 single point of the host alone in the dipole's cell, with a search for lower electronic states, in our DFT code (576 atoms): 48 s on one H200.", "HSE06 single point of the host after the guest has left, in the dipole's cell, with a search for lower electronic states, in our DFT code (576 atoms): 49 s on one H100.", "r²SCAN relaxation of carriers that the clean core traps, in the dipole's cell, with a search for lower electronic states, in our DFT code, 2 runs (576 atoms): 402 to 1,248 s each on 32 vCPUs (AMD EPYC).", "dielectric-dependent r²SCAN hybrid single point of the defect in the dipole's cell, with a search for lower electronic states, in our DFT code (576 atoms): 72 s on one H100.", "dielectric-dependent r²SCAN hybrid single point of the host alone in the dipole's cell, with a search for lower electronic states, in our DFT code (576 atoms): 57 s on one H200.", "r²SCAN relaxation of the host alone in the perfect supercell, with a search for lower electronic states, in our DFT code (576 atoms): 359 s on 32 vCPUs (AMD EPYC).", "r²SCAN relaxation of the defect in the perfect supercell, with a search for lower electronic states, in our DFT code, 5 runs (576 atoms): 676 to 947 s each on 32 vCPUs (AMD EPYC).", "HSE06 single point of the defect in the perfect supercell, with a search for lower electronic states, in our DFT code, 3 runs (576 atoms): 65 to 69 s each on one H100.", "HSE06 single point of the host alone in the perfect supercell, with a search for lower electronic states, in our DFT code (576 atoms): 46 s on one H200.", "HSE06 single point of the defect in the perfect supercell, with a search for lower electronic states, in our DFT code, 2 runs (576 atoms): 56 to 59 s each on one H200.", "dielectric-dependent r²SCAN hybrid single point of the defect in the perfect supercell, with a search for lower electronic states, in our DFT code (576 atoms): 73 s on one H200.", "dielectric-dependent r²SCAN hybrid single point of the host alone in the perfect supercell, with a search for lower electronic states, in our DFT code (576 atoms): 62 s on one H200."]}